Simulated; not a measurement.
{"formula": "RbBaSiO3(OH)", "space_group": "P2_1", "property": "band gap", "method": {"name": "HSE06, without phonons or spin–orbit coupling, but for the values that name the coupling", "program": "dft", "known_error": "In our tests on crystals other than halides to which it gave 4 to 6 eV, HSE06 missed 14 measured band gaps by 0.4 eV on average, nearly always too narrow, and 28 edges of absorption by as much, either way."}, "values": {"band_gap_eV": 5.56, "gap_type": "direct", "valence_top_at": "Γ", "conduction_bottom_at": "Γ", "least_direct_gap_eV": 5.56, "band_gap_with_spin_orbit_eV": 5.57}, "structure": {"cell": {"a": 5.906, "b": 8.149, "c": 5.964, "beta": 117.98}, "sites": [["Rb", "2a", 0.1346, 0, 0.2888], ["Ba", "2a", 0.4839, 0.2553, 0.9937], ["H", "2a", 0.0153, 0.2835, 0.4504], ["Si", "2a", 0.1947, 0.5182, 0.3779], ["O", "2a", 0.0078, 0.1694, 0.6921], ["O", "2a", 0.0095, 0.3438, 0.3023], ["O", "2a", 0.3464, 0.5141, 0.2118], ["O", "2a", 0.3822, 0.5079, 0.6818]], "relaxed_in": "r²SCAN", "starting_structure": "a calculated one from the Materials Project"}, "ground_state": {"method": "r²SCAN", "program": "dft", "energy_above_hull_meV_per_atom": 26, "band_gap_eV": 4.53, "magnetic_order": "none"}, "notes_on_the_results": {"notes": ["The gap with spin–orbit coupling is HSE06's, plus the 0.01 eV that the coupling adds to the gap in r²SCAN on this structure."]}, "run_times": {"this_property": ["HSE06 single point with band energies (16 atoms, 24 k-points, bands at 4 k-points): 11 s on 16 vCPUs (AMD EPYC).", "r²SCAN+SOC single point with band energies (16 atoms, 48 k-points, with a search for the band edges over many further k-points): 24 s on 16 vCPUs (AMD EPYC).", "Together these used 9.3 vCPU-minutes.", "Of these, the runs added for a study of the band edges with spin–orbit coupling (methods run: r²SCAN+SOC) used 6.4 vCPU-minutes.", "A calculation may also rest on runs that weren't added for it."]}}